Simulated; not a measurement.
{"formula": "CaAu5Zn", "space_group": "I-4m2", "property": "surface energy and work function", "of": {"face": "(1 0 1)", "terminations": ["half a plane of Ca, with Zn at 1.06 Å beneath it as cut", "half a plane of Ca, with Au at 1.06 Å beneath it as cut"]}, "method": {"name": "r²SCAN on a slab", "program": "dft", "known_error": "In our r²SCAN tests, work functions were 0.2 eV too low on average and up to 0.7 (37 faces of 16 crystals), and five elements' mean surface energies within 21% of measurement; compounds' are untested."}, "notes": ["The surface stress is rough: in our test on one face of a metal, it went from 0.8 to 1.9 N/m with the mesh and the thickness.", "The cut leaves half of one plane on each side, and a face that ends in a whole plane can have very different values.", "The slab's two sides differ, so its energy and stress are their means, and any pair of numbers is in the order of the terminations.", "The slab is bare and stoichiometric. A learned potential (PET-OMat) chose its cut and starting positions, from which r²SCAN relaxed it, with its middle held. A reconstruction may have been missed, and no other thickness was tried.", "The values leave out spin–orbit coupling."], "structure": {"cell": {"a": 7.077, "c": 5.283}, "sites": [["Ca", "2a", 0, 0, 0], ["Au", "2c", 0, 0.5, 0.25], ["Au", "8g", 0.3024, 0.3024, 0], ["Zn", "2d", 0, 0.5, 0.75]], "relaxed_in": "r²SCAN", "starting_structure": "a calculated one, made by putting other elements into a structure from the Materials Project or the Crystallography Open Database and relaxing it with the learned potential PET-OMat", "slab": {"atoms": 56, "thickness_A": 16.9, "surface_cell": {"a": 7.08, "b": 8.83, "gamma": 90.0}}}, "values": {"mean_surface_energy_J_per_m2": 1.0, "work_function_eV": [3.35, 3.53], "mean_tensile_surface_stress_averaged_over_directions_N_per_m": 0.9, "outer_atoms_move_out_from_slab_middle_A": [{"Ca": -0.37}, {"Ca": -0.35}]}, "ground_state": {"method": "r²SCAN", "program": "dft", "energy_above_hull_meV_per_atom": 0, "magnetic_order": "none"}, "notes_on_the_results": {"notes": ["The cut breaks 19.2 Ca–Au (3.03 to 3.30 Å), 12.8 Au–Au (2.84 to 2.88 Å) and 9.6 Au–Zn (2.64 to 2.88 Å) bonds per nm², for the two new faces together.", "Another cut of this face gives 0.98 J/m², as the mean of its two sides."]}, "run_times": {"this_property": ["The learned potential PET-OMat, first guess at the structure, which DFT may not use (7 atoms): 11 s on 4 vCPUs (Intel Xeon).", "The learned potential PET-OMat, screening and relaxations of candidate slabs, 3 runs (at most 112 atoms): from 43 s (1 face) to 4.8 min (12 faces) on 16 vCPUs (AMD EPYC), summing to 7.0 min.", "r²SCAN relaxation in a fixed cell, 5 runs (cell with vacuum): from 52 s (21 atoms, 49 k-points, 5 steps) to 4.2 min (42 atoms, 28 k-points, 5 steps) on 16 vCPUs, summing to 10 min.", "r²SCAN single point, 7 runs: from 34 s (21 atoms, 110 k-points, cell with vacuum) to 6.0 min (56 atoms, 56 k-points, cell with vacuum) on 16 vCPUs, summing to 19 min.", "r²SCAN single point, 3 runs (7 atoms): from 2.1 min (1,600 k-points) to 4.1 min (1,672 k-points) on 4 vCPUs (Intel Xeon), summing to 9.4 min.", "Together these used 10 vCPU-hours.", "These runs were for 5 cuts of its faces together."]}}